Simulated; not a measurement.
{"formula": "Rb2CdNiCl6", "space_group": "R-3m", "property": "orbital make-up of the electronic states", "method": {"name": "r²SCAN+U+rVV10 (U = 2.4 eV on Ni), with Löwdin's projections of the states", "program": "our DFT code", "known_error": "In our tests on eleven compounds of Cr to Ni, VASP's U, which acts on other orbitals than our DFT code's, gave the d states 1 to 9 points more of the valence edge, in one made the lowest empty state another band's, and moved the d states' centre up by up to 0.4 eV and the anion's p down by up to 0.6 in the five where those were compared, while another choice of orbitals often changes a share by 10 to 60% of itself."}, "notes": ["Our DFT code projects the states on free atoms' orbitals, made orthogonal by Löwdin's method, and our own script averages over energy, so counts and shares are approximate.", "A shell's centre is the mean energy of the middle 80% of its filled states, over all its element's atoms, and its marks are the means around their 10% and 90% points. Its count includes its share of the bonds, so a formally empty shell has one too.", "In our tests against measurement (in arXiv:1505.05245 and arXiv:2007.11150), r²SCAN put the d states of Zn and Cd 1.6 to 3.2 eV too high.", "Energies are from the valence-band top, and states are counted down to −12 eV, or −17 for Rb 4p, Cd 4d and Cl 3p. A shell may have gaps between its marks, so its centre is a mean and needn't be a level. Weight in a distant band can pull a mark far out, and the centre too.", "The U lowers the filled states of the shell that it acts on and raises the empty ones, so these figures depend on its size.", "The shares of the highest filled and the lowest empty state are means over any states that are degenerate with them. Those within 0.3 eV can differ, since a flatter band nearby can outweigh that state.", "The rest of the states lies in shells that aren't named, such as most elements' outer s, or in no orbital, as between the atoms. Most metals' empty p shells aren't projected on, so their neighbours' counts and shares take in part of that weight.", "These states are calculated without spin–orbit coupling, which would split Rb 4p.", "The remaining notes are on the crystal's structure and ground state.", "In our tests on five chlorides and bromides, the gap in r²SCAN with a U was up to 1.5 eV too narrow.", "r²SCAN+U+rVV10 can choose the wrong magnetic order, or give one to a crystal that really has none."], "values": {"filled_shells": {"Rb 4p": {"electrons_per_atom": 6.0, "centre_eV": -8.91, "lower_mark_eV": -9.0, "upper_mark_eV": -8.8}, "Cd 4d": {"electrons_per_atom": 10.0, "centre_eV": -6.94, "lower_mark_eV": -7.1, "upper_mark_eV": -6.2}, "Ni 3d": {"electrons_per_atom": 8.3, "centre_eV": -3.11, "lower_mark_eV": -5.0, "upper_mark_eV": -1.2}, "Cl 3p": {"electrons_per_atom": 5.7, "centre_eV": -1.62, "lower_mark_eV": -3.7, "upper_mark_eV": -0.5}}, "shares_within_0.3_eV_of_the_valence_band_top_percent": {"Cl 3p": 87, "Ni 3d": 10, "Cd 4d": 2, "the rest": 1}, "shares_within_0.3_eV_of_the_conduction_band_bottom_percent": {"Ni 3d": 77, "Cl 3p": 13, "the rest": 11}, "shares_of_the_highest_filled_state_percent": {"Cl 3p": 87, "Ni 3d": 9, "Cd 4d": 3, "the rest": 1}, "shares_of_the_lowest_empty_state_percent": {"Ni 3d": 76, "Cl 3p": 9, "the rest": 14}}, "structure": {"cell": {"a": 7.063, "c": 35.708}, "sites": [["Rb", "6c", 0, 0, 0.1259], ["Rb", "6c", 0, 0, 0.2914], ["Cd", "6c", 0, 0, 0.413], ["Ni", "3a", 0, 0, 0], ["Ni", "3b", 0, 0, 0.5], ["Cl", "18h", 0.1623, 0.8377, 0.4604], ["Cl", "18h", 0.1595, 0.8405, 0.0391]], "relaxed_in": "r²SCAN+U+rVV10 (U = 2.4 eV on Ni)", "starting_structure": "a calculated one from the Alexandria database"}, "ground_state": {"method": "r²SCAN+U+rVV10", "program": "our DFT code", "energy_above_hull_meV_per_atom": 28, "magnetic_order": "antiferromagnetic"}, "notes_on_the_results": {"notes": ["The highest energy at which Rb 4p holds most of the states is −8.78 eV, and the next band begins 1.60 eV above that."]}, "run_times": {"this_property": ["Our DFT code, r²SCAN+U+rVV10 single point with density of states (40 atoms, 36 k-points, 200-point k-mesh for the density of states, spin-polarised): 7.8 min on 16 vCPUs (Intel Xeon)."]}}